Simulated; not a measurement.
{"formula": "Ba5Hf2N6", "space_group": "P-1", "property": "spin–orbit splittings at the band edges", "method": {"name": "r²SCAN with spin–orbit coupling", "program": "dft", "known_error": "In our tests on 11 semiconductors with no atom heavier than tellurium, r²SCAN's split-off energies were typically 5% under the measured ones (in Carrier and Wei, arXiv:cond-mat/0403409), while its gaps are usually too narrow, and its spin splittings have had only one test against measurement (Sakano et al., arXiv:1205.3005)."}, "notes": ["The bands, and so the gap, were made self-consistent with spin–orbit coupling, with no atom moved.", "The crystal has an inversion, which with time reversal keeps every level twofold, so no band's spins are split.", "Coordinates of k are in the reciprocal axes of the conventional cell.", "The remaining notes are on the crystal's structure and ground state.", "The gap in r²SCAN is typically 20 to 30% too narrow, by our tests."], "values": {"r²SCAN_gap_without_the_coupling_eV": 1.91, "r²SCAN_gap_with_the_coupling_eV": 1.9, "valence_top_at": "zone-boundary point k = (0.5, 0, −0.5)", "conduction_bottom_at": "Γ", "valence_spin_splitting_meV": 0, "valence_spin_splitting_coefficient_α_eV_Å": 0, "conduction_spin_splitting_meV": 0, "conduction_spin_splitting_coefficient_α_eV_Å": 0}, "structure": {"cell": {"a": 6.657, "b": 9.86, "c": 9.924, "alpha": 105.94, "beta": 102.22, "gamma": 108.61}, "sites": [["Ba", "2i", 0.0266, 0.2108, 0.038], ["Ba", "2i", 0.1291, 0.3502, 0.4406], ["Ba", "2i", 0.1838, 0.9345, 0.3965], ["Ba", "2i", 0.1885, 0.4897, 0.8642], ["Ba", "2i", 0.4359, 0.0926, 0.8726], ["Hf", "2i", 0.4268, 0.6485, 0.3087], ["Hf", "2i", 0.4627, 0.7399, 0.7037], ["N", "2i", 0.2306, 0.6653, 0.1352], ["N", "2i", 0.2388, 0.7556, 0.8115], ["N", "2i", 0.2549, 0.061, 0.1914], ["N", "2i", 0.2603, 0.1867, 0.6472], ["N", "2i", 0.2886, 0.6845, 0.4804], ["N", "2i", 0.4487, 0.4345, 0.2653]], "relaxed_in": "r²SCAN", "starting_structure": "a guess, made by putting other elements into another crystal's structure, and relaxing or resizing it with learned potentials"}, "ground_state": {"method": "r²SCAN", "program": "dft", "energy_above_hull_meV_per_atom": 0, "magnetic_order": "none"}, "notes_on_the_results": {"notes": ["Without the coupling, neither edge is a threefold level that lies clear of the other bands, so no split-off energy is given."]}, "run_times": {"this_property": ["r²SCAN+SOC single point with band energies (26 atoms, 24 k-points, with a search for the band edges over many further k-points): 55 s on 16 vCPUs (AMD EPYC)."]}}